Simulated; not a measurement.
{"conductor": "Ta2Si (CuAl2 type)", "space_group": "I4/mcm (140)", "shape": "a free-standing (101) film with both faces ending in Ta that, as cut, lies 0.34 Å above the next layer, of Si", "atoms_in_the_bare_cut's_repeat": "Ta8Si4", "nominal_thickness_nm_at_r²SCAN's_lattice": 0.78, "series": ["The (101) films of Ta2Si (CuAl2 type) with both faces ending in Ta that, as cut, lies 0.34 Å above the next layer, of Si", "Conductors' bare films of about 0.7 nm in thickness"], "about": "The ballistic conductance counts the channels that are open along the current, with the atoms at rest. It's the most that this perfect periodic structure could pass, with ideal contacts, and isn't a resistivity: a real line conducts far less once it's longer than a mean free path, and roughness can scatter its surface's states most.", "method": "Plane-wave PAW DFT in VASP, in r²SCAN, PBEsol, RPBE and PBEsol+SOC, at 450 eV, with the datasets Si and Ta_pv, about 15 Å of vacuum and no dipole correction. The structure is r²SCAN's, and in PBEsol and RPBE it's scaled evenly to that method's own bulk volume, without being relaxed again. PBEsol+SOC adds spin–orbit coupling to PBEsol's converged potential, without further self-consistency. The self-consistent run, which gives the work function, has a Gaussian smearing of 0.06 eV, and k-points that span 60 Å or more. In its fixed potential we took the bands and their slopes at 192 k-points in r²SCAN. Our own script then continued each level linearly across its cell of that mesh, found the chemical potential at 300 K, and averaged the number of open channels over the electrons' energies. The bulk's values are calculated likewise, along the same direction. The nominal thickness is that of a layer that holds the conductor's atoms at the bulk's mean volume for an atom. The excess energy is at 0 K, over as much of the bulk crystal as its atoms make. 1 fΩ m² is 10⁻¹⁵ Ω m², and one quantum is 77.5 µS.", "structure_found_by": "It's a flat cut through the crystal. It keeps r²SCAN's bulk lattice along its plane, in the shortest repeat. PBEsol relaxed all its atoms, both as cut and from a shaken start with no symmetry. The shaken one ended no lower, to within 5 meV, so r²SCAN then relaxed the other. Longer repeats and other packings weren't searched, so it needn't be the lowest form, and a real film might reconstruct or break up. r²SCAN's relaxation has 0.1 eV of smearing, and k-points that span 40 Å or more. With those it also tried a start with parallel moments and one with mixed signs. No moment of 0.1 μB stayed that lowers the cell by 3 meV, so the final runs start with no spin.", "tests": "Our sums gave free electrons' exact conductance within 1% in one, two and three dimensions, but they can miscount at a node or a small gap, usually upwards, unless the mesh there is very fine. Several metals' bulk conductances are within about 1% of those that a second code, our DFT code, gave by another method, and CoSi's and CuAl2's within 3%. A finer mesh moved most tested bulks' by at most about 1%. In seven films, of Cu, Ru, Mo, NiAl, MoP, CoSi and NbAs, a cutoff of 600 eV, 5 Å more vacuum, denser k-points or a finer mesh for the bands moved r²SCAN's conductance by at most 1.1%, its excess energy by 0.4% and its work function by 0.03 eV (0.7%). ", "lab_check": "The conductance hasn't been checked against measurements. The work functions missed our check, on 24 clean faces of ten elements, in films of 1.5 nm or more, against Derry, Kern and Worth's recommended values (as arXiv:1902.07811 quotes them). On average r²SCAN's were 0.28 eV (5.9%) off, PBEsol's 0.20 eV (4.2%) and RPBE's 0.41 eV (8.7%), mostly too low, where our mark was 5%. Their changes between faces were 38 to 43% off, against a mark of 35%, though about 89% had the right sign.", "results": {"r²SCAN": {"ballistic_conductance_along": {"[1-1-1]": {"in_quanta_of_2e2_over_h_per_nm_of_width": 3.94, "per_area_of_the_cross_section_per_fOhm_m2": 0.391, "the_bulk's_per_fOhm_m2": 0.457, "over_the_bulk's": 0.854, "quanta_with_the_chemical_potential_shifted_by_eV": {"-0.2": 3.85, "-0.1": 4.03, "+0.1": 3.67, "+0.2": 3.78}, "conductivity_over_the_bulk's_if_all_states_had_one_lifetime": 0.445}, "[010]": {"in_quanta_of_2e2_over_h_per_nm_of_width": 3.72, "per_area_of_the_cross_section_per_fOhm_m2": 0.369, "the_bulk's_per_fOhm_m2": 0.412, "over_the_bulk's": 0.896, "quanta_with_the_chemical_potential_shifted_by_eV": {"-0.2": 3.67, "-0.1": 4.14, "+0.1": 3.63, "+0.2": 3.85}, "conductivity_over_the_bulk's_if_all_states_had_one_lifetime": 0.527}}, "density_of_states_at_the_chemical_potential_per_eV_and_atom_of_the_conductor": 0.753, "the_bulk's_density_of_states": 0.48, "work_function_eV": 4.04, "excess_energy_eV_per_atom": 0.7, "excess_energy_per_nominal_surface_J_m2": 2.73}, "PBEsol": {"lengths_scaled_by": 0.9956, "ballistic_conductance_along": {"[1-1-1]": {"in_quanta_of_2e2_over_h_per_nm_of_width": 4.6, "per_area_of_the_cross_section_per_fOhm_m2": 0.457, "the_bulk's_per_fOhm_m2": 0.442, "over_the_bulk's": 1.03, "quanta_with_the_chemical_potential_shifted_by_eV": {"-0.2": 3.97, "-0.1": 4.24, "+0.1": 4.0, "+0.2": 3.98}, "conductivity_over_the_bulk's_if_all_states_had_one_lifetime": 0.556}, "[010]": {"in_quanta_of_2e2_over_h_per_nm_of_width": 4.0, "per_area_of_the_cross_section_per_fOhm_m2": 0.398, "the_bulk's_per_fOhm_m2": 0.395, "over_the_bulk's": 1.01, "quanta_with_the_chemical_potential_shifted_by_eV": {"-0.2": 3.92, "-0.1": 4.02, "+0.1": 3.85, "+0.2": 3.97}, "conductivity_over_the_bulk's_if_all_states_had_one_lifetime": 0.6}}, "density_of_states_at_the_chemical_potential_per_eV_and_atom_of_the_conductor": 0.879, "the_bulk's_density_of_states": 0.499, "work_function_eV": 4.13, "excess_energy_eV_per_atom": 0.722, "excess_energy_per_nominal_surface_J_m2": 2.85}, "RPBE": {"lengths_scaled_by": 1.009, "ballistic_conductance_along": {"[1-1-1]": {"in_quanta_of_2e2_over_h_per_nm_of_width": 4.25, "per_area_of_the_cross_section_per_fOhm_m2": 0.417, "the_bulk's_per_fOhm_m2": 0.443, "over_the_bulk's": 0.941, "quanta_with_the_chemical_potential_shifted_by_eV": {"-0.2": 3.83, "-0.1": 4.09, "+0.1": 3.76, "+0.2": 3.8}, "conductivity_over_the_bulk's_if_all_states_had_one_lifetime": 0.489}, "[010]": {"in_quanta_of_2e2_over_h_per_nm_of_width": 3.86, "per_area_of_the_cross_section_per_fOhm_m2": 0.379, "the_bulk's_per_fOhm_m2": 0.401, "over_the_bulk's": 0.944, "quanta_with_the_chemical_potential_shifted_by_eV": {"-0.2": 3.68, "-0.1": 4.03, "+0.1": 3.73, "+0.2": 3.9}, "conductivity_over_the_bulk's_if_all_states_had_one_lifetime": 0.556}}, "density_of_states_at_the_chemical_potential_per_eV_and_atom_of_the_conductor": 0.884, "the_bulk's_density_of_states": 0.529, "work_function_eV": 3.91, "excess_energy_eV_per_atom": 0.626, "excess_energy_per_nominal_surface_J_m2": 2.4}, "PBEsol+SOC": {"lengths_scaled_by": 0.9956, "ballistic_conductance_along": {"[1-1-1]": {"in_quanta_of_2e2_over_h_per_nm_of_width": 3.26, "per_area_of_the_cross_section_per_fOhm_m2": 0.325, "the_bulk's_per_fOhm_m2": 0.295, "over_the_bulk's": 1.1, "quanta_with_the_chemical_potential_shifted_by_eV": {"-0.2": 3.06, "-0.1": 3.01, "+0.1": 3.41, "+0.2": 3.57}, "conductivity_over_the_bulk's_if_all_states_had_one_lifetime": 0.539}, "[010]": {"in_quanta_of_2e2_over_h_per_nm_of_width": 2.89, "per_area_of_the_cross_section_per_fOhm_m2": 0.287, "the_bulk's_per_fOhm_m2": 0.257, "over_the_bulk's": 1.12, "quanta_with_the_chemical_potential_shifted_by_eV": {"-0.2": 3.45, "-0.1": 3.12, "+0.1": 3.29, "+0.2": 3.37}, "conductivity_over_the_bulk's_if_all_states_had_one_lifetime": 0.568}}, "density_of_states_at_the_chemical_potential_per_eV_and_atom_of_the_conductor": 0.731, "the_bulk's_density_of_states": 0.335}}, "agreement_on_the_conductance_per_area": {"[1-1-1]": {"range_across_methods_as_percent_of_their_mean": 33, "it_is": "above the bulk's in some methods, and below it in others"}, "[010]": {"range_across_methods_as_percent_of_their_mean": 31, "it_is": "above the bulk's in some methods, and below it in others"}}, "inside_the_film": {"about": "In r²SCAN. The shares of the conductance along [1-1-1] weigh each state by its projections on the atoms' spheres, which favour d orbitals.", "layers": 12, "spacings_of_the_top_layers_in_the_bulk_and_here_A": [[0.338, -0.079], [0.338, 0.591], [1.28, 1.152]], "percent_of_the_conductance_by_layer_from_the_top": [["Ta", 15.6], ["Si", 1.6], ["Ta", 13.5], ["Ta", 7.7], ["Si", 0.5], ["Ta", 11.0], ["Ta", 11.0], ["Si", 0.5], ["Ta", 7.7], ["Ta", 13.5], ["Si", 1.6], ["Ta", 15.6]]}, "structure_in_r²SCAN": {"repeat_A": [[5.0425, 0.0, 0.0], [1.2677, 4.8805, 0.0]], "currents'_directions": {"[1-1-1]": [1.0, 0.0, 0.0], "[010]": [0.612, -0.791, 0.0]}, "atoms_A": [["Ta", 3.254, -0.098, 7.709], ["Si", 3.158, 2.473, 7.63], ["Ta", 0.631, 1.758, 8.221], ["Ta", 0.639, -0.774, 9.372], ["Si", 3.143, -1.504, 9.815], ["Ta", 3.098, 1.14, 10.078], ["Ta", 0.677, 1.779, 11.422], ["Si", 4.407, -0.457, 11.685], ["Ta", 1.869, -1.187, 12.128], ["Ta", 3.144, 1.162, 13.279], ["Si", 0.617, 0.446, 13.87], ["Ta", -0.747, -1.863, 13.791]]}, "run_times": ["r²SCAN relaxation of a bulk crystal, in VASP, 2 runs (6 atoms): 117 to 229 s each on 16 vCPUs (AMD EPYC, Intel Xeon).", "r²SCAN bands of a bulk crystal, in VASP (6 atoms): 368 s on 32 vCPUs (Intel Xeon).", "PBEsol relaxation of a bulk crystal, in VASP, 2 runs (6 atoms): 30 to 175 s each on 16 vCPUs (Intel Xeon).", "PBEsol bands of a bulk crystal, in VASP (6 atoms): 208 s on 32 vCPUs (Intel Xeon).", "RPBE relaxation of a bulk crystal, in VASP, 2 runs (6 atoms): 35 to 297 s each on 16 vCPUs (AMD EPYC, Intel Xeon).", "RPBE bands of a bulk crystal, in VASP (6 atoms): 155 s on 32 vCPUs (AMD EPYC).", "PBEsol bands with spin–orbit coupling of a bulk crystal, in VASP (6 atoms): 788 s on 32 vCPUs (Intel Xeon).", "PBEsol relaxation of a film, in VASP, 2 runs (12 atoms): 586 to 598 s each on 16 vCPUs (Intel Xeon).", "r²SCAN relaxation of a film, in VASP (12 atoms): 1,149 s on 16 vCPUs (AMD EPYC).", "r²SCAN single point of a film, in VASP, 2 runs (12 atoms): 1,332 to 3,268 s each on 16 vCPUs (AMD EPYC, Intel Xeon).", "r²SCAN bands of a film, in VASP (12 atoms): 2,209 s on 16 vCPUs (AMD EPYC).", "r²SCAN single point of a bulk crystal, in VASP (6 atoms): 1,065 s on 16 vCPUs (AMD EPYC).", "PBEsol bands of a film, in VASP (12 atoms): 1,370 s on 16 vCPUs (AMD EPYC).", "PBEsol single point of a bulk crystal, in VASP (6 atoms): 654 s on 16 vCPUs (Intel Xeon).", "RPBE bands of a film, in VASP (12 atoms): 1,411 s on 16 vCPUs (Intel Xeon).", "RPBE single point of a bulk crystal, in VASP (6 atoms): 448 s on 16 vCPUs (AMD EPYC).", "PBEsol bands with spin–orbit coupling of a film, in VASP (12 atoms): 4,648 s on 16 vCPUs (AMD EPYC)."]}